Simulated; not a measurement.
{"formula": "Sc4Rh2PdAg", "space_group": "R-3m", "property": "orbital make-up of the electronic states", "method": {"name": "r²SCAN, with Löwdin's projections of the states", "program": "our DFT code", "known_error": "In our tests on 61 crystals, our DFT code and VASP agreed within 0.05 eV on a centre and 1 point on a share nine times in ten, but another choice of orbitals often changes a share by 10 to 60% of itself, and typically moves a centre by 0.1 eV, or by 0.3 for an early metal's d and 0.7 for a metal's p."}, "notes": ["Our DFT code projects the states on free atoms' orbitals, made orthogonal by Löwdin's method, and our own script averages over energy, so counts and shares are approximate.", "A shell's centre is the mean energy of the middle 80% of its filled states, over all its element's atoms, and its marks are the means around their 10% and 90% points. Its count includes its share of the bonds, so a formally empty shell has one too.", "Energies are from the Fermi level, and states are counted down to −12 eV, or −17 for Sc 3d. A shell may have gaps between its marks, so its centre is a mean and needn't be a level. Weight in a distant band can pull a mark far out, and the centre too.", "Densities of states are of both spins, and are converged to about 5%, except beside narrow peaks and in dips. Those at the Fermi level are averaged over about 0.1 eV, so beside a steep edge they take in its tail.", "The rest of the states lies in shells that aren't named, such as most elements' outer s, or in no orbital, as between the atoms. Most metals' empty p shells aren't projected on, so their neighbours' counts and shares take in part of that weight.", "The d shell of Sc is wide enough to take in part of the neighbours' states, so its weight in the filled states and at the Fermi level can be too high."], "values": {"filled_shells": {"Sc 3d": {"electrons_per_atom": 1.8, "centre_eV": -2.37, "lower_mark_eV": -4.7, "upper_mark_eV": -0.4}, "Rh 4d": {"electrons_per_atom": 8.5, "centre_eV": -2.68, "lower_mark_eV": -3.9, "upper_mark_eV": -1.8}, "Pd 4d": {"electrons_per_atom": 9.3, "centre_eV": -3.9, "lower_mark_eV": -4.4, "upper_mark_eV": -2.4}, "Ag 4d": {"electrons_per_atom": 9.7, "centre_eV": -5.74, "lower_mark_eV": -5.9, "upper_mark_eV": -4.9}}, "states_at_the_fermi_level_per_eV_per_atom": 0.57, "mean_states_per_eV_per_atom_in_ranges_from_the_fermi_level": {"−1.5 to 0 eV": 0.45, "−0.3 to 0 eV": 0.55, "0 to 0.3 eV": 0.6, "0 to 1.5 eV": 0.98}, "shares_at_the_fermi_level_percent": {"Sc 3d": 46, "Rh 4d": 18, "Pd 4d": 4, "Ag 4d": 2, "the rest": 31}, "states_at_the_fermi_level_per_eV_per_atom_of_its_element": {"Sc 3d": 0.52, "Rh 4d": 0.4, "Pd 4d": 0.17, "Ag 4d": 0.078}}, "structure": {"cell": {"a": 4.636, "c": 22.77}, "sites": [["Sc", "6c", 0, 0, 0.1228], ["Sc", "6c", 0, 0, 0.3731], ["Rh", "6c", 0, 0, 0.2503], ["Pd", "3a", 0, 0, 0], ["Ag", "3b", 0, 0, 0.5]], "relaxed_in": "r²SCAN", "starting_structure": "a calculated one from the Alexandria database"}, "ground_state": {"method": "r²SCAN", "program": "our DFT code", "energy_above_hull_meV_per_atom": 31, "magnetic_order": "none"}, "notes_on_the_results": {"notes": ["Within 1.5 eV of the Fermi level the density of states, per eV and atom and averaged over about 0.1 eV, is highest (1.66) at the upper end of that range. Within 1.5 eV of the Fermi level it is lowest (0.33) at −0.75 eV."]}, "run_times": {"this_property": ["Our DFT code, r²SCAN single point with density of states (8 atoms, 9×9×9 k-mesh, 17×17×17 k-mesh for the density of states): 33 s on 16 vCPUs (AMD EPYC)."]}}